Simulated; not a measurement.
{"pair": "Nb–Xe", "atomic_numbers": [41, 54], "series": ["Short-range repulsion between Nb and another atom", "Short-range repulsion between Xe and another atom"], "about": "The energy of two neutral atoms as they're pushed together, over that of the separate atoms in the same method. It sets how an ion scatters and slows in plasma etching, sputtering and implantation. Each value is that of the lowest electronic state found with the nuclei at rest. A real collision can be too fast to stay in that state, and can eject electrons, and in a solid the neighbours change the last few eV.", "method": "All-electron calculations in PySCF, spin-unrestricted, with scalar relativity (spin-free X2C), Gaussian nuclei, density fitting and no spin–orbit coupling. The basis is Dyall's uncontracted all-electron triple-zeta one, to which we added even-tempered diffuse functions, and d and f functions in its gaps. It has no counterpoise correction. Of the functionals, r²SCAN is the main one, and only ωB97M-V has a term for dispersion.", "search": "At each distance r²SCAN searched the spins and the numbers of filled σ, π, δ and φ orbitals, in the like double-zeta basis, with real orbitals and the symmetry C2v. It moved one electron at a time, tried the neighbouring distances' configurations and orbitals, and tried opposite spins on the two atoms. The other methods ranked up to twelve of its configurations within 2 eV of its lowest, in that basis. Its own lowest few and each of theirs were then run in the triple-zeta basis, where each method gives its lowest. They all start from r²SCAN's orbitals, so they can miss a state that it puts higher or lacks, as where Hartree–Fock would part the two spins further, or slide into another of the same symmetry. No solution's stability was tested, so one may be a saddle point, and too high. For each free atom, up to eight within 2 eV were run in every method. A d-block atom was also run from every high-spin filling of its s and d orbitals, and of their hybrids. Under about 100 eV, Hartree–Fock then made a like search of its own for the pair, and gives the lower of its two results. MP2 and CCSD(T) weren't run on that search's states.", "correlated_methods": "CCSD(T) is unrestricted MP2 in the triple-zeta basis, plus the difference between CCSD(T) and MP2 in the double-zeta one, without its highest empty orbitals. For the pair it's the lowest over the configurations that are lowest in r²SCAN, ωB97M-V or MP2. A run with an amplitude over 0.6 has broken down, and isn't counted, for the pair or for an atom. CCSD(T) also needs the same Hartree–Fock determinant in both bases. So under 100 eV it isn't given where a jump in the difference between their MP2 correlation energies suggests otherwise, as at about 0.2% of points. MP2 and CCSD(T) correlate the outer 31 of the 95 electrons, and are given only at distances where a gap still lies between those and the rest. In MP2 tests of four heavy pairs that freeze shallow shells, that raised the repulsion by up to 4% at 20 to 110 eV, and by up to 16% at a few eV.", "formulas": "ZBL, Kr–C and Molière aren't calculations of this pair. They're the general screened Coulomb formulas that simulators of sputtering and implantation use, with the last two on Firsov's screening length, as in SDTrimSP's manual (Mutzke et al., report IPP 2019-02).", "numerical_checks": "A sample of 89 pairs was searched again, about twice as widely. Atoms with open d shells are the hardest to search, and there is one such atom in 39 of those pairs, and two in 14. Of the sample's 1845 distances, the second search was over 0.05 eV lower at 5 (at worst by 0.08 eV, for Mg–La at 2.2 Å, or 4% of its energy of 2.11 eV), and the first at 4 (at worst by 0.12 eV, for Br–Zr at 2 Å, or 7.1% of its energy of -1.67 eV). At 24 test geometries of 12 pairs, a much finer grid, exact integrals on the same density, and dropping fewer nearly dependent functions each moved r²SCAN's repulsion by at most 0.004 eV, and at most 0.7%.", "lab_check": "This sort of pair hasn't been checked against measurements, which we have only for pairs of noble gases. Pairs of noble gases missed our check against 26 curves of 14 pairs, which were fitted to the scattering of fast beams between 1954 and 1974, and mostly come from one review (Leonas, Sov. Phys. Usp. 15, 266 (1973)). At the middles of those curves, from 0.4 to 78 eV, r²SCAN's closest approach is off by a mean 5.4% (the mark was 5%, the signed mean is +3.7% and the worst 13%), CCSD(T)'s by 5.4% and the ZBL formula's by 9.7%. In its changes between pairs, of a mean 0.61 Å, r²SCAN is off by 21% (the mark was a third), with the right sign in 219 of the 222 over 0.1 Å.", "free_atoms_in_r²SCAN": {"Nb": {"spin": 5, "highest_filled_level_eV": -3.62}, "Xe": {"spin": 0, "highest_filled_level_eV": -8.59}}, "energies_eV": [{"distance_Å": 0.35, "r²SCAN": 8520.9, "LDA": 8495.8, "PBE0": 8515.5, "ωB97M-V": 8520.6, "Hartree–Fock": 8539.0, "MP2": 8531.2, "CCSD(T)": 8532.6, "ZBL": 8686.3, "Kr–C": 8101.7, "Molière": 9099.2}, {"distance_Å": 0.4, "r²SCAN": 5857.7, "LDA": 5836.6, "PBE0": 5854.1, "ωB97M-V": 5858.0, "Hartree–Fock": 5875.7, "MP2": 5867.1, "CCSD(T)": 5868.5, "ZBL": 6001.5, "Kr–C": 5565.5, "Molière": 6535.2}, {"distance_Å": 0.45, "r²SCAN": 4215.1, "LDA": 4197.3, "PBE0": 4212.6, "ωB97M-V": 4215.9, "Hartree–Fock": 4232.6, "MP2": 4224.6, "CCSD(T)": 4225.9, "ZBL": 4263.1, "Kr–C": 3925.0, "Molière": 4795.5}, {"distance_Å": 0.5, "r²SCAN": 3138.9, "LDA": 3124.3, "PBE0": 3137.0, "ωB97M-V": 3139.9, "Hartree–Fock": 3154.5, "MP2": 3147.1, "CCSD(T)": 3148.6, "ZBL": 3097.3, "Kr–C": 2828.9, "Molière": 3574.8}, {"distance_Å": 0.6, "r²SCAN": 1810.7, "LDA": 1798.3, "PBE0": 1809.1, "ωB97M-V": 1811.5, "Hartree–Fock": 1826.1, "MP2": 1816.1, "CCSD(T)": 1817.9, "ZBL": 1722.9, "Kr–C": 1548.1, "Molière": 2054.1}, {"distance_Å": 0.7, "r²SCAN": 1055.9, "LDA": 1045.8, "PBE0": 1054.7, "ωB97M-V": 1056.6, "Hartree–Fock": 1069.0, "MP2": 1058.6, "CCSD(T)": 1060.5, "ZBL": 1010.2, "Kr–C": 893.3, "Molière": 1217.4}, {"distance_Å": 0.8, "r²SCAN": 642.2, "LDA": 634.3, "PBE0": 641.5, "ωB97M-V": 642.9, "Hartree–Fock": 653.6, "MP2": 643.3, "CCSD(T)": 645.5, "ZBL": 615.9, "Kr–C": 535.7, "Molière": 737.3}, {"distance_Å": 0.9, "r²SCAN": 412.8, "LDA": 406.9, "PBE0": 412.7, "ωB97M-V": 413.8, "Hartree–Fock": 422.7, "MP2": 413.9, "CCSD(T)": 415.9, "ZBL": 387.3, "Kr–C": 330.5, "Molière": 453.7}, {"distance_Å": 1.0, "r²SCAN": 275.7, "LDA": 270.6, "PBE0": 275.5, "ωB97M-V": 276.3, "Hartree–Fock": 284.1, "MP2": 276.3, "CCSD(T)": 278.0, "ZBL": 249.9, "Kr–C": 208.2, "Molière": 282.7}, {"distance_Å": 1.1, "r²SCAN": 187.6, "LDA": 183.1, "PBE0": 187.4, "ωB97M-V": 188.0, "Hartree–Fock": 195.1, "MP2": 187.8, "CCSD(T)": 189.3, "ZBL": 164.9, "Kr–C": 133.2, "Molière": 178.0}, {"distance_Å": 1.2, "r²SCAN": 129.3, "LDA": 124.9, "PBE0": 128.9, "ωB97M-V": 129.5, "Hartree–Fock": 136.0, "MP2": 128.5, "CCSD(T)": 130.2, "ZBL": 111.0, "Kr–C": 86.27, "Molière": 113.0}, {"distance_Å": 1.3, "r²SCAN": 90.05, "LDA": 86.15, "PBE0": 89.74, "ωB97M-V": 90.37, "Hartree–Fock": 95.63, "MP2": 88.96, "CCSD(T)": 90.5, "ZBL": 76.08, "Kr–C": 56.39, "Molière": 72.2}, {"distance_Å": 1.4, "r²SCAN": 62.47, "LDA": 59.23, "PBE0": 62.17, "ωB97M-V": 62.67, "Hartree–Fock": 66.81, "MP2": 61.63, "CCSD(T)": 62.75, "ZBL": 53.02, "Kr–C": 37.14, "Molière": 46.42}, {"distance_Å": 1.5, "r²SCAN": 43.11, "LDA": 40.25, "PBE0": 42.73, "ωB97M-V": 43.01, "Hartree–Fock": 47.05, "MP2": 42.25, "CCSD(T)": 43.13, "ZBL": 37.51, "Kr–C": 24.61, "Molière": 30.0}, {"distance_Å": 1.6, "r²SCAN": 29.72, "LDA": 27.28, "PBE0": 29.46, "ωB97M-V": 29.63, "Hartree–Fock": 33.26, "MP2": 28.92, "CCSD(T)": 29.68, "ZBL": 26.91, "Kr–C": 16.39, "Molière": 19.48}, {"distance_Å": 1.8, "r²SCAN": 13.98, "LDA": 12.36, "PBE0": 13.85, "ωB97M-V": 14.15, "Hartree–Fock": 16.76, "MP2": 13.46, "CCSD(T)": 14.11, "ZBL": 14.35, "Kr–C": 7.365, "Molière": 8.301}, {"distance_Å": 2.0, "r²SCAN": 6.312, "LDA": 5.076, "PBE0": 6.229, "ωB97M-V": 6.554, "Hartree–Fock": 8.451, "MP2": 5.929, "CCSD(T)": 6.401, "ZBL": 7.956, "Kr–C": 3.352, "Molière": 3.582}, {"distance_Å": 2.2, "r²SCAN": 2.631, "LDA": 1.69, "PBE0": 2.586, "ωB97M-V": 2.806, "Hartree–Fock": 4.24, "MP2": 2.393, "CCSD(T)": 2.698, "ZBL": 4.547, "Kr–C": 1.542, "Molière": 1.561}, {"distance_Å": 2.4, "r²SCAN": 0.941, "LDA": 0.227, "PBE0": 0.926, "ωB97M-V": 1.065, "Hartree–Fock": 2.124, "MP2": 0.822, "CCSD(T)": 0.994, "ZBL": 2.659, "Kr–C": 0.715, "Molière": 0.686}, {"distance_Å": 2.6, "r²SCAN": 0.22, "LDA": -0.311, "PBE0": 0.234, "ωB97M-V": 0.317, "Hartree–Fock": 1.08, "MP2": 0.171, "CCSD(T)": 0.261, "ZBL": 1.582, "Kr–C": 0.334, "Molière": 0.304}, {"distance_Å": 2.8, "r²SCAN": -0.051, "LDA": -0.435, "PBE0": -0.013, "ωB97M-V": 0.037, "Hartree–Fock": 0.575, "MP2": -0.069, "CCSD(T)": -0.02, "ZBL": 0.954, "Kr–C": 0.157, "Molière": 0.135}, {"distance_Å": 3.0, "r²SCAN": -0.127, "LDA": -0.4, "PBE0": -0.077, "ωB97M-V": -0.044, "Hartree–Fock": 0.333, "MP2": -0.135, "CCSD(T)": -0.105, "ZBL": 0.58, "Kr–C": 0.074, "Molière": 0.061}], "closest_approach": {"about": "The turning point of a head-on collision with that energy in the centre-of-mass frame, by interpolating each method's energies.", "values": [{"energy_eV": 1, "distance_Å": {"r²SCAN": 2.389, "LDA": 2.272, "PBE0": 2.386, "ωB97M-V": 2.412, "Hartree–Fock": 2.624, "MP2": 2.366, "CCSD(T)": 2.399, "ZBL": 2.781, "Kr–C": 2.312, "Molière": 2.308}, "formulas'_errors_in_%_of_r²SCAN's_distance": {"ZBL": 16.4, "Kr–C": -3.2, "Molière": -3.4}, "of_the_methods_but_Hartree–Fock": {"spread_in_%_of_r²SCAN's_distance": 5.8, "against_ZBL": "all stop the atoms closer together"}}, {"energy_eV": 3, "distance_Å": {"r²SCAN": 2.171, "LDA": 2.103, "PBE0": 2.168, "ωB97M-V": 2.185, "Hartree–Fock": 2.3, "MP2": 2.152, "CCSD(T)": 2.177, "ZBL": 2.354, "Kr–C": 2.028, "Molière": 2.043}, "formulas'_errors_in_%_of_r²SCAN's_distance": {"ZBL": 8.4, "Kr–C": -6.6, "Molière": -5.9}, "of_the_methods_but_Hartree–Fock": {"spread_in_%_of_r²SCAN's_distance": 3.8, "against_ZBL": "all stop the atoms closer together"}}, {"energy_eV": 10, "distance_Å": {"r²SCAN": 1.886, "LDA": 1.85, "PBE0": 1.883, "ωB97M-V": 1.892, "Hartree–Fock": 1.951, "MP2": 1.874, "CCSD(T)": 1.889, "ZBL": 1.921, "Kr–C": 1.723, "Molière": 1.756}, "formulas'_errors_in_%_of_r²SCAN's_distance": {"ZBL": 1.9, "Kr–C": -8.6, "Molière": -6.9}, "of_the_methods_but_Hartree–Fock": {"spread_in_%_of_r²SCAN's_distance": 2.2, "against_ZBL": "all stop the atoms closer together"}}, {"energy_eV": 30, "distance_Å": {"r²SCAN": 1.597, "LDA": 1.576, "PBE0": 1.595, "ωB97M-V": 1.597, "Hartree–Fock": 1.63, "MP2": 1.59, "CCSD(T)": 1.597, "ZBL": 1.567, "Kr–C": 1.452, "Molière": 1.5}, "formulas'_errors_in_%_of_r²SCAN's_distance": {"ZBL": -1.9, "Kr–C": -9.1, "Molière": -6.1}, "of_the_methods_but_Hartree–Fock": {"spread_in_%_of_r²SCAN's_distance": 1.4, "against_ZBL": "all stop the atoms farther apart"}}, {"energy_eV": 100, "distance_Å": {"r²SCAN": 1.271, "LDA": 1.26, "PBE0": 1.27, "ωB97M-V": 1.272, "Hartree–Fock": 1.287, "MP2": 1.268, "CCSD(T)": 1.273, "ZBL": 1.227, "Kr–C": 1.166, "Molière": 1.227}, "formulas'_errors_in_%_of_r²SCAN's_distance": {"ZBL": -3.5, "Kr–C": -8.3, "Molière": -3.5}, "of_the_methods_but_Hartree–Fock": {"spread_in_%_of_r²SCAN's_distance": 1.0, "against_ZBL": "all stop the atoms farther apart"}}, {"energy_eV": 300, "distance_Å": {"r²SCAN": 0.979, "LDA": 0.974, "PBE0": 0.978, "ωB97M-V": 0.979, "Hartree–Fock": 0.986, "MP2": 0.979, "CCSD(T)": 0.981, "ZBL": 0.958, "Kr–C": 0.921, "Molière": 0.987}, "formulas'_errors_in_%_of_r²SCAN's_distance": {"ZBL": -2.1, "Kr–C": -5.9, "Molière": 0.9}, "of_the_methods_but_Hartree–Fock": {"spread_in_%_of_r²SCAN's_distance": 0.7, "against_ZBL": "all stop the atoms farther apart"}}, {"energy_eV": 1000, "distance_Å": {"r²SCAN": 0.711, "LDA": 0.709, "PBE0": 0.71, "ωB97M-V": 0.711, "Hartree–Fock": 0.713, "MP2": 0.711, "CCSD(T)": 0.711, "ZBL": 0.702, "Kr–C": 0.679, "Molière": 0.739}, "formulas'_errors_in_%_of_r²SCAN's_distance": {"ZBL": -1.2, "Kr–C": -4.5, "Molière": 4.0}, "of_the_methods_but_Hartree–Fock": {"spread_in_%_of_r²SCAN's_distance": 0.4, "against_ZBL": "all stop the atoms farther apart"}}, {"energy_eV": 3000, "distance_Å": {"r²SCAN": 0.508, "LDA": 0.507, "PBE0": 0.508, "ωB97M-V": 0.508, "Hartree–Fock": 0.509, "MP2": 0.508, "CCSD(T)": 0.508, "ZBL": 0.505, "Kr–C": 0.4908, "Molière": 0.531}, "formulas'_errors_in_%_of_r²SCAN's_distance": {"ZBL": -0.5, "Kr–C": -3.4, "Molière": 4.5}, "of_the_methods_but_Hartree–Fock": {"spread_in_%_of_r²SCAN's_distance": 0.3, "against_ZBL": "all stop the atoms farther apart"}}]}, "momentum_transfer_cross_section": {"about": "The classical scattering integral of 1 − cos θ over the impact area, at that energy in the centre-of-mass frame, by our own quadrature. A calculated curve counts only where it's positive, so the pair's attraction is left out. The nuclear stopping is the energy that the moving atom loses to one at rest, integrated over the impact area, and so is that area times half its loss in a head-on collision. It's for the elements' mean masses, and leaves out electronic stopping.", "values": [{"energy_eV": 100, "area_Å²": {"r²SCAN": 5.89, "LDA": 5.78, "PBE0": 5.88, "ωB97M-V": 5.89, "Hartree–Fock": 6.03, "MP2": 5.86, "CCSD(T)": 5.89, "ZBL": 5.47, "Kr–C": 4.88, "Molière": 5.33}, "formulas'_errors_in_%_of_r²SCAN's_area": {"ZBL": -7.1, "Kr–C": -17.2, "Molière": -9.5}, "nuclear_stopping": {"Nb on Xe": {"energy_in_the_laboratory_eV": 171, "eV_Å²": {"r²SCAN": 488.0, "ZBL": 453.0}}, "Xe on Nb": {"energy_in_the_laboratory_eV": 241, "eV_Å²": {"r²SCAN": 690.0, "ZBL": 641.0}}}}, {"energy_eV": 300, "area_Å²": {"r²SCAN": 3.62, "LDA": 3.59, "PBE0": 3.62, "ωB97M-V": 3.63, "Hartree–Fock": 3.69, "MP2": 3.62, "CCSD(T)": 3.64, "ZBL": 3.4, "Kr–C": 3.13, "Molière": 3.55}, "formulas'_errors_in_%_of_r²SCAN's_area": {"ZBL": -6.2, "Kr–C": -13.7, "Molière": -2.1}, "nuclear_stopping": {"Nb on Xe": {"energy_in_the_laboratory_eV": 512, "eV_Å²": {"r²SCAN": 901.0, "ZBL": 845.0}}, "Xe on Nb": {"energy_in_the_laboratory_eV": 724, "eV_Å²": {"r²SCAN": 1270.0, "ZBL": 1190.0}}}}, {"energy_eV": 1000, "area_Å²": {"r²SCAN": 1.94, "LDA": 1.93, "PBE0": 1.94, "ωB97M-V": 1.94, "Hartree–Fock": 1.96, "MP2": 1.94, "CCSD(T)": 1.95, "ZBL": 1.89, "Kr–C": 1.76, "Molière": 2.07}, "formulas'_errors_in_%_of_r²SCAN's_area": {"ZBL": -2.8, "Kr–C": -9.2, "Molière": 6.8}, "nuclear_stopping": {"Nb on Xe": {"energy_in_the_laboratory_eV": 1708, "eV_Å²": {"r²SCAN": 1610.0, "ZBL": 1570.0}}, "Xe on Nb": {"energy_in_the_laboratory_eV": 2413, "eV_Å²": {"r²SCAN": 2270.0, "ZBL": 2210.0}}}}, {"energy_eV": 3000, "area_Å²": {"r²SCAN": 1.04, "LDA": 1.04, "PBE0": 1.04, "ωB97M-V": 1.04, "Hartree–Fock": 1.05, "MP2": 1.04, "CCSD(T)": 1.04, "ZBL": 1.02, "Kr–C": 0.958, "Molière": 1.13}, "formulas'_errors_in_%_of_r²SCAN's_area": {"ZBL": -2.4, "Kr–C": -8.1, "Molière": 8.9}, "nuclear_stopping": {"Nb on Xe": {"energy_in_the_laboratory_eV": 5123, "eV_Å²": {"r²SCAN": 2590.0, "ZBL": 2530.0}}, "Xe on Nb": {"energy_in_the_laboratory_eV": 7240, "eV_Å²": {"r²SCAN": 3660.0, "ZBL": 3580.0}}}}]}, "electronic_states": {"about": "In r²SCAN. The screening is the energy as a share of the bare nuclei's repulsion. The spin is the excess of electrons with one spin over those with the other, or 2S. Where S² is well over S(S + 1), the determinant mixes several spin states, and its spin needn't be the true ground state's. Other methods' spins are given where their lowest configuration's differs. A dipole is positive if the second atom's end is. The next configuration's energy is over the lowest's, and is given only where one that was run lies within 1 eV. It has to differ in its numbers of σ, π, δ or φ electrons, or of doubly filled orbitals.", "values": [{"distance_Å": 0.35, "screening": 0.0935, "electrons": "36 σ, 39 π, 16 δ, 4 φ", "spin": 1, "S²": 0.76, "highest_filled_level_eV": -4.25, "dipole_D": -2.87, "starts_tried": 10}, {"distance_Å": 0.4, "screening": 0.0735, "electrons": "36 σ, 39 π, 16 δ, 4 φ", "spin": 1, "S²": 0.76, "highest_filled_level_eV": -3.76, "dipole_D": -3.87, "starts_tried": 16}, {"distance_Å": 0.45, "screening": 0.0595, "electrons": "36 σ, 38 π, 17 δ, 4 φ", "spin": 3, "S²": 3.77, "highest_filled_level_eV": -3.93, "dipole_D": -3.51, "starts_tried": 25}, {"distance_Å": 0.5, "screening": 0.0492, "electrons": "36 σ, 38 π, 18 δ, 3 φ", "spin": 5, "S²": 8.76, "highest_filled_level_eV": -4.08, "dipole_D": -2.76, "next_configuration_eV": 0.58, "starts_tried": 31}, {"distance_Å": 0.6, "screening": 0.0341, "electrons": "37 σ, 40 π, 18 δ", "spin": 3, "S²": 3.76, "highest_filled_level_eV": -3.71, "dipole_D": 0.85, "spin_in_other_methods": {"ωB97M-V": 1}, "next_configuration_eV": 0.07, "starts_tried": 26}, {"distance_Å": 0.7, "screening": 0.0232, "electrons": "38 σ, 40 π, 17 δ", "spin": 1, "S²": 0.77, "highest_filled_level_eV": -2.72, "dipole_D": 1.66, "next_configuration_eV": 0.48, "starts_tried": 22}, {"distance_Å": 0.8, "screening": 0.0161, "electrons": "38 σ, 41 π, 16 δ", "spin": 1, "S²": 0.76, "highest_filled_level_eV": -2.92, "dipole_D": 2.58, "next_configuration_eV": 0.62, "starts_tried": 16}, {"distance_Å": 0.9, "screening": 0.0117, "electrons": "37 σ, 42 π, 16 δ", "spin": 3, "S²": 3.76, "highest_filled_level_eV": -3.81, "dipole_D": 2.89, "starts_tried": 13}, {"distance_Å": 1.0, "screening": 0.00865, "electrons": "37 σ, 42 π, 16 δ", "spin": 3, "S²": 3.76, "highest_filled_level_eV": -4.17, "dipole_D": 2.96, "starts_tried": 12}, {"distance_Å": 1.1, "screening": 0.00647, "electrons": "37 σ, 42 π, 16 δ", "spin": 3, "S²": 3.76, "highest_filled_level_eV": -4.28, "dipole_D": 2.47, "next_configuration_eV": 0.94, "starts_tried": 17}, {"distance_Å": 1.2, "screening": 0.00487, "electrons": "38 σ, 41 π, 16 δ", "spin": 1, "S²": 0.77, "highest_filled_level_eV": -3.89, "dipole_D": 1.71, "spin_in_other_methods": {"ωB97M-V": 3, "Hartree–Fock": 3}, "next_configuration_eV": 0.01, "starts_tried": 21}, {"distance_Å": 1.3, "screening": 0.00367, "electrons": "39 σ, 41 π, 15 δ", "spin": 3, "S²": 3.76, "highest_filled_level_eV": -4.1, "dipole_D": 1.04, "spin_in_other_methods": {"LDA": 1, "PBE0": 1, "ωB97M-V": 1, "Hartree–Fock": 5, "MP2": 1, "CCSD(T)": 1}, "next_configuration_eV": 0.02, "starts_tried": 23}, {"distance_Å": 1.4, "screening": 0.00274, "electrons": "39 σ, 42 π, 14 δ", "spin": 5, "S²": 8.78, "highest_filled_level_eV": -4.44, "dipole_D": -0.27, "spin_in_other_methods": {"LDA": 1, "ωB97M-V": 1, "MP2": 1, "CCSD(T)": 1}, "next_configuration_eV": 0.12, "starts_tried": 30}, {"distance_Å": 1.5, "screening": 0.00203, "electrons": "39 σ, 42 π, 14 δ", "spin": 5, "S²": 8.77, "highest_filled_level_eV": -4.04, "dipole_D": -0.55, "spin_in_other_methods": {"LDA": 3, "PBE0": 3, "ωB97M-V": 3, "MP2": 3, "CCSD(T)": 3}, "next_configuration_eV": 0.04, "starts_tried": 18}, {"distance_Å": 1.6, "screening": 0.00149, "electrons": "39 σ, 42 π, 14 δ", "spin": 5, "S²": 8.76, "highest_filled_level_eV": -3.8, "dipole_D": -0.55, "spin_in_other_methods": {"LDA": 3, "PBE0": 3, "ωB97M-V": 3, "MP2": 3, "CCSD(T)": 3}, "next_configuration_eV": 0.15, "starts_tried": 19}, {"distance_Å": 1.8, "screening": 0.000789, "electrons": "39 σ, 42 π, 14 δ", "spin": 5, "S²": 8.76, "highest_filled_level_eV": -3.57, "dipole_D": -0.36, "spin_in_other_methods": {"ωB97M-V": 3, "CCSD(T)": 3}, "next_configuration_eV": 0.51, "starts_tried": 17}, {"distance_Å": 2.0, "screening": 0.000396, "electrons": "39 σ, 42 π, 14 δ", "spin": 5, "S²": 8.76, "highest_filled_level_eV": -3.49, "dipole_D": 0.03, "next_configuration_eV": 0.63, "starts_tried": 16}, {"distance_Å": 2.2, "screening": 0.000182, "electrons": "39 σ, 42 π, 14 δ", "spin": 5, "S²": 8.76, "highest_filled_level_eV": -3.29, "dipole_D": 0.54, "next_configuration_eV": 0.77, "starts_tried": 16}, {"distance_Å": 2.4, "screening": 7.08e-05, "electrons": "39 σ, 42 π, 14 δ", "spin": 5, "S²": 8.76, "highest_filled_level_eV": -3.21, "dipole_D": 1.05, "next_configuration_eV": 0.89, "starts_tried": 16}, {"distance_Å": 2.6, "screening": 1.79e-05, "electrons": "39 σ, 42 π, 14 δ", "spin": 5, "S²": 8.76, "highest_filled_level_eV": -3.22, "dipole_D": 1.45, "next_configuration_eV": 0.67, "starts_tried": 16}, {"distance_Å": 2.8, "screening": -4.45e-06, "electrons": "39 σ, 42 π, 14 δ", "spin": 5, "S²": 8.76, "highest_filled_level_eV": -3.26, "dipole_D": 1.66, "next_configuration_eV": 0.48, "starts_tried": 16}, {"distance_Å": 3.0, "screening": -1.2e-05, "electrons": "39 σ, 42 π, 14 δ", "spin": 5, "S²": 8.75, "highest_filled_level_eV": -3.32, "dipole_D": 1.68, "next_configuration_eV": 0.33, "starts_tried": 20}]}, "convergence_with_the_basis": [{"distance_Å": 0.5, "r²SCAN_eV": {"double_zeta": 3171.4, "triple_zeta": 3138.9, "quadruple_zeta": 3123.8}, "triple_over_quadruple_in_%": 0.5}, {"distance_Å": 1.0, "r²SCAN_eV": {"double_zeta": 278.7, "triple_zeta": 275.7, "quadruple_zeta": 274.0}, "triple_over_quadruple_in_%": 0.6}, {"distance_Å": 1.6, "r²SCAN_eV": {"double_zeta": 30.11, "triple_zeta": 29.72, "quadruple_zeta": 29.54}, "triple_over_quadruple_in_%": 0.6}, {"distance_Å": 2.2, "r²SCAN_eV": {"double_zeta": 2.666, "triple_zeta": 2.631, "quadruple_zeta": 2.609}, "triple_over_quadruple_in_%": 0.8}], "against_VASP": {"about": "How close VASP's PAW files can come. These are other runs than those above: r²SCAN without spin and with Fermi smearing of 0.3 eV, for the pair and its atoms, so that both codes treat spin and occupations alike. The values are free energies. VASP had its PBE-made files, a cubic box of 11 Å and the stated cutoff. Its error is against PySCF with all electrons, and includes those of its frozen cores, its overlapping spheres, its cutoff and its box, and that of PySCF's basis. The box's reached 3.5% in tests with Cs, at 3 eV. VASP's error is given as a percentage only where the all-electron repulsion is over 3 eV. A null is a run that didn't converge or finish, as VASP's may not where its spheres overlap far.", "values": [{"distance_Å": 1.0, "all_electrons_eV": 274.1, "VASP_eV": {"Nb_pv and Xe at 400 eV": 279.5, "Nb_sv and Xe at 400 eV": 292.5, "Nb_sv_GW and Xe_sv_GW at 900 eV": 288.6}, "error_in_%": {"Nb_pv and Xe at 400 eV": 2.0, "Nb_sv and Xe at 400 eV": 6.7, "Nb_sv_GW and Xe_sv_GW at 900 eV": 5.3}}, {"distance_Å": 1.1, "all_electrons_eV": 185.9, "VASP_eV": {"Nb_pv and Xe at 400 eV": 199.2, "Nb_sv and Xe at 400 eV": 206.9, "Nb_sv_GW and Xe_sv_GW at 900 eV": 190.7}, "error_in_%": {"Nb_pv and Xe at 400 eV": 7.2, "Nb_sv and Xe at 400 eV": 11.3, "Nb_sv_GW and Xe_sv_GW at 900 eV": 2.6}}, {"distance_Å": 1.2, "all_electrons_eV": 126.9, "VASP_eV": {"Nb_pv and Xe at 400 eV": 141.2, "Nb_sv and Xe at 400 eV": 145.5, "Nb_sv_GW and Xe_sv_GW at 900 eV": 129.8}, "error_in_%": {"Nb_pv and Xe at 400 eV": 11.3, "Nb_sv and Xe at 400 eV": 14.6, "Nb_sv_GW and Xe_sv_GW at 900 eV": 2.3}}, {"distance_Å": 1.3, "all_electrons_eV": 87.83, "VASP_eV": {"Nb_pv and Xe at 400 eV": 99.7, "Nb_sv and Xe at 400 eV": 102.0, "Nb_sv_GW and Xe_sv_GW at 900 eV": 89.7}, "error_in_%": {"Nb_pv and Xe at 400 eV": 13.5, "Nb_sv and Xe at 400 eV": 16.1, "Nb_sv_GW and Xe_sv_GW at 900 eV": 2.1}}, {"distance_Å": 1.4, "all_electrons_eV": 60.42, "VASP_eV": {"Nb_pv and Xe at 400 eV": 69.85, "Nb_sv and Xe at 400 eV": 70.56, "Nb_sv_GW and Xe_sv_GW at 900 eV": 61.4}, "error_in_%": {"Nb_pv and Xe at 400 eV": 15.6, "Nb_sv and Xe at 400 eV": 16.8, "Nb_sv_GW and Xe_sv_GW at 900 eV": 1.6}}, {"distance_Å": 1.5, "all_electrons_eV": 41.18, "VASP_eV": {"Nb_pv and Xe at 400 eV": 48.61, "Nb_sv and Xe at 400 eV": 48.33, "Nb_sv_GW and Xe_sv_GW at 900 eV": 41.53}, "error_in_%": {"Nb_pv and Xe at 400 eV": 18.0, "Nb_sv and Xe at 400 eV": 17.4, "Nb_sv_GW and Xe_sv_GW at 900 eV": 0.8}}, {"distance_Å": 1.6, "all_electrons_eV": 28.02, "VASP_eV": {"Nb_pv and Xe at 400 eV": 33.51, "Nb_sv and Xe at 400 eV": 32.81, "Nb_sv_GW and Xe_sv_GW at 900 eV": 28.09}, "error_in_%": {"Nb_pv and Xe at 400 eV": 19.6, "Nb_sv and Xe at 400 eV": 17.1, "Nb_sv_GW and Xe_sv_GW at 900 eV": 0.2}}, {"distance_Å": 1.8, "all_electrons_eV": 12.73, "VASP_eV": {"Nb_pv and Xe at 400 eV": 15.28, "Nb_sv and Xe at 400 eV": 14.64, "Nb_sv_GW and Xe_sv_GW at 900 eV": 12.68}, "error_in_%": {"Nb_pv and Xe at 400 eV": 20.1, "Nb_sv and Xe at 400 eV": 15.0, "Nb_sv_GW and Xe_sv_GW at 900 eV": -0.4}}, {"distance_Å": 2.0, "all_electrons_eV": 5.463, "VASP_eV": {"Nb_pv and Xe at 400 eV": 6.568, "Nb_sv and Xe at 400 eV": 6.243, "Nb_sv_GW and Xe_sv_GW at 900 eV": 5.426}, "error_in_%": {"Nb_pv and Xe at 400 eV": 20.2, "Nb_sv and Xe at 400 eV": 14.3, "Nb_sv_GW and Xe_sv_GW at 900 eV": -0.7}}, {"distance_Å": 2.2, "all_electrons_eV": 2.105, "VASP_eV": {"Nb_pv and Xe at 400 eV": 2.605, "Nb_sv and Xe at 400 eV": 2.455, "Nb_sv_GW and Xe_sv_GW at 900 eV": 2.079}}, {"distance_Å": 2.4, "all_electrons_eV": 0.648, "VASP_eV": {"Nb_pv and Xe at 400 eV": 0.888, "Nb_sv and Xe at 400 eV": 0.811, "Nb_sv_GW and Xe_sv_GW at 900 eV": 0.627}}]}, "run_times": ["a free atom's levels in PySCF, in r²SCAN and then Hartree–Fock, to choose its frozen core, 2 runs (1 atoms): 4 to 13 s each on 16 vCPUs (AMD EPYC).", "all-electron runs of a free atom in PySCF: a search of its configurations in r²SCAN, and then LDA, PBE0, ωB97M-V, Hartree–Fock, MP2 and CCSD(T), 2 runs (1 atoms): 33 to 170 s each on 16 vCPUs (AMD EPYC).", "all-electron runs of the pair at each distance in PySCF: a search of its configurations in r²SCAN, and then LDA, PBE0, ωB97M-V, Hartree–Fock, MP2 and CCSD(T) (2 atoms): 8,773 s on 32 vCPUs (Intel Xeon).", "a search of the pair's configurations, in all-electron Hartree–Fock in PySCF (2 atoms): 4,084 s on 16 vCPUs (Intel Xeon).", "all-electron runs of a free atom in PySCF, from each high-spin filling of its s and d orbitals: r²SCAN, LDA, PBE0, ωB97M-V, Hartree–Fock, MP2 and CCSD(T) (1 atoms): 182 s on 16 vCPUs (AMD EPYC).", "all-electron r²SCAN single points without spin in PySCF, of the pair and its atoms (2 atoms): 153 s on 16 vCPUs (AMD EPYC)."]}